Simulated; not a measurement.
{"formula": "(C4H8O2S2)(C4H6O4)", "space_group": "P-1", "property": "band gap", "method": {"name": "HSE06, without phonons or spin–orbit coupling, but for the values that name the coupling", "program": "dft", "known_error": "In our tests on crystals of molecules or rare-gas atoms, HSE06's gap was 2 to 4.6 eV narrower than our G₀W₀'s and 3.8 narrower than one measured band gap, though 0.3 above one edge of absorption."}, "notes": ["HSE06's band edges were sought on its k-mesh, at points where the ground state's bands lie at or near their edges, and where its own levels pointed to a narrower gap. So a place that symmetry doesn't fix is usually taken from those bands, and is only rough.", "Coordinates of k are in the reciprocal axes of the conventional cell."], "values": {"band_gap_eV": 6.04, "gap_type": "indirect", "valence_top_at": "near k = (0.18, 0, −0.18)", "conduction_bottom_at": "near k = (0.37, 0.37, 0.41)", "least_direct_gap_eV": 6.09, "least_direct_gap_at": "near k = (0.25, 0.27, 0.35)", "band_gap_with_spin_orbit_eV": 6.04}, "structure": {"cell": {"a": 6.04, "b": 6.573, "c": 7.646, "alpha": 91.06, "beta": 80.07, "gamma": 62.57}, "sites": [["C", "2i", 0.0346, 0.0866, 0.4554], ["C", "2i", 0.1518, 0.1837, 0.5683], ["C", "2i", 0.3428, 0.7523, 0.9585], ["C", "2i", 0.3782, 0.3379, 0.0385], ["H", "2i", 0.1374, 0.7654, 0.569], ["H", "2i", 0.1654, 1.0109, 0.3271], ["H", "2i", 0.2185, 0.8188, 0.0905], ["H", "2i", 0.2552, 0.4283, 0.167], ["H", "2i", 0.2826, 0.8868, 0.8689], ["H", "2i", 0.3387, 0.1984, 0.0018], ["H", "2i", 0.3572, 0.3346, 0.5594], ["O", "2i", 0.1218, 0.1872, 0.731], ["O", "2i", 0.2869, 0.2705, 0.4745], ["O", "2i", 0.4672, 0.4227, 0.7007], ["S", "2i", 0.2715, 0.5359, 0.8736]], "relaxed_in": "r²SCAN+rVV10", "starting_structure": "a measured one from the Crystallography Open Database"}, "ground_state": {"method": "r²SCAN+rVV10", "program": "dft", "energy_above_hull_meV_per_atom": 170, "band_gap_eV": 4.87, "magnetic_order": "none"}, "notes_on_the_results": {"notes": ["Spin–orbit coupling doesn't change the gap in r²SCAN on this structure, and so is taken not to change HSE06's."]}, "run_times": {"this_property": ["HSE06 single point with band energies (30 atoms, 3×3×3 k-mesh, bands at 10 k-points): 38 s on 16 vCPUs (Intel Xeon).", "r²SCAN single point, 2 runs (30 atoms): 3 s (48 k-points) and 6 s (144 k-points) on 16 vCPUs (AMD EPYC).", "r²SCAN single point with band energies, 3 runs (30 atoms, 48 k-points): from 4 s (bands at 30 k-points) to 8 s (bands at 45 k-points) on 16 vCPUs, summing to 20 s.", "r²SCAN+SOC single point with band energies (30 atoms, 48 k-points, with a search for the band edges over many further k-points): 14 s on 16 vCPUs (Intel Xeon).", "Together these used 22 vCPU-minutes.", "Of these, the runs added for a study of the band edges with spin–orbit coupling (methods run: r²SCAN, r²SCAN+SOC) used 11 vCPU-minutes.", "A calculation may also rest on runs that weren't added for it."]}}